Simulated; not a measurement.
{"formula": "Hg3Te2I2", "space_group": "C2/c", "property": "relaxed structure and formation energy", "method": {"name": "r²SCAN+rVV10", "program": "dft"}, "notes": ["A learned potential took the relaxation's first steps, and DFT finished it. No distortion of lower symmetry was looked for, except any that an order of spins or orbitals brings, so the crystal may be unstable against one.", "The values with spin–orbit coupling rest on a further run, with no atom moved. All the others leave it out.", "The hull is built from a list of measured and predicted phases of these elements, in the same method. Most of those were relaxed by a learned potential and then loosely by DFT, which in a few left the potential's cell as it was.", "A label such as Hg1 counts that element's sites, in the structure's order.", "The gap in r²SCAN+rVV10 is typically 20 to 30% too narrow, by our tests.", "With spin–orbit coupling a gap in r²SCAN+rVV10 is usually too narrow, so it needn't be nearer the real one than the gap without."], "caution": "Some of these results are doubtful; see the notes after them.", "structure": {"cell": {"a": 14.306, "b": 9.71, "c": 14.455, "beta": 100.12}, "sites": [["Hg", "4c", 0.25, 0.25, 0], ["Hg", "4e", 0, 0.6771, 0.25], ["Hg", "8f", 0.0253, 0.2756, 0.485], ["Hg", "8f", 0.1243, 0.0112, 0.1736], ["Te", "8f", 0.1426, 0.2647, 0.6541], ["Te", "8f", 0.1441, 0.2827, 0.1357], ["I", "8f", 0.1091, 0.0175, 0.3868], ["I", "8f", 0.1303, 0.4801, 0.3839]], "relaxed_in": "r²SCAN+rVV10", "before_relaxation": {"source": "a measured one from the Crystallography Open Database", "space_group": "C2/c", "cell": {"a": 14.22, "b": 9.7, "c": 14.34, "beta": 100.1}, "sites": [["Hg", "4c", 0.25, 0.25, 0], ["Hg", "4e", 0, 0.6825, 0.25], ["Hg", "8f", 0.0245, 0.275, 0.4832], ["Hg", "8f", 0.1253, 0.0096, 0.1691], ["Te", "8f", 0.1399, 0.2643, 0.6519], ["Te", "8f", 0.1456, 0.2766, 0.135], ["I", "8f", 0.1118, 0.0194, 0.3858], ["I", "8f", 0.1274, 0.4795, 0.3825]]}}, "values": {"formation_energy_eV_per_atom": -0.29, "energy_above_hull_meV_per_atom": 0, "cohesive_energy_eV_per_atom": 1.74, "band_gap_eV": 1.77, "gap_is_direct": true, "least_direct_gap_eV": 1.77, "density_g_per_cm3": 7.47, "volume_Å3_per_atom": 35.3, "magnetic_order": "none", "formation_energy_with_spin_orbit_eV_per_atom": -0.289, "band_gap_with_spin_orbit_eV": 1.52, "least_direct_gap_with_spin_orbit_eV": 1.52, "dimensions_of_bonding": 3, "is_polar": false, "nearest_neighbours_Å": {"Hg–Te": 2.7, "Hg–I": 3.02}, "neighbours": {"Hg1": "2 Te at 2.70 Å (180° apart) and 4 I (2 at 3.41 and 2 at 3.51 Å)", "Hg2, Hg3 and Hg4": "2 Te at 2.71 to 2.73 Å (156 to 157° apart) and 2 I at 3.02 to 3.30 Å [HgTe₂I₂, with angles of 91 to 157°; more I from 3.76 Å]", "Te1 and Te2": "3 Hg at 2.70 to 2.73 Å", "I1": "4 Hg at 3.13 to 3.51 Å", "I2": "3 Hg (1 at 3.02, 1 at 3.10 and 1 at 3.41 Å)"}, "shortest_distances_of_other_pairs_Å": {"Hg–Hg": 3.83}, "lowest_mixture_of_other_formulas": [{"formula": "HgTe", "space_group": "F-43m", "share_of_atoms": 0.429, "formation_energy_eV_per_atom": -0.161, "structure_is_from": "the Materials Project"}, {"formula": "Hg2TeI3", "space_group": "P2_1/c", "share_of_atoms": 0.429, "formation_energy_eV_per_atom": -0.301, "structure_is_by_analogy": true}, {"formula": "HgI", "space_group": "I4/mmm", "share_of_atoms": 0.143, "formation_energy_eV_per_atom": -0.295, "structure_is_from": "the Materials Project"}], "energy_above_that_mixture_meV_per_atom": -50}, "measured": ["Measured at an unlisted temperature: a = 14.220 Å, b = 9.700 Å, c = 14.340 Å and β = 100.10° (Kristallografiya 34, 835, 1989; COD 1540365). The relaxed volume is 1.5% larger. In the measured cell, the relaxed fractional coordinates put every atom within 0.07 Å of its measured place.", "Measured: band gap 1.93 eV (direct).", "Measured: band gap 2.1 eV (monoclinic).", "Measured: band gap 1.93 eV.", "Measured: density 7.508 g/cm³ (monoclinic, calculated from X-ray cell).", "Measured: volume 34.77 Å³/atom (diffraction)."], "notes_on_the_results": {"notes": ["Through its 2 Te and 2 to 4 I, each Hg shares edges with 0 to 2 Hg, and corners with 6 to 14 Hg (Hg–Te/I–Hg 92 to 127°).", "The formation energy is relative to solid Hg, trigonal Te and solid I₂.", "Another structure of this formula, one built by analogy with a form of Hg₃Te₂Br₂, in space group I2_13, lies 4 meV per atom above the crystal, which counts as a tie, and has nearly the same volume.", "No moments survive from a start with parallel spins.", "The band gap is direct, at a point near k = (0.05, 0, −0.04). Here k is in the reciprocal axes of the conventional cell.", "Its band edges weren't searched for again with spin–orbit coupling, so its gap with that may be too wide."], "on_the_method": {"known_error": "On compounds with a large volume per atom in our tests, it missed measured formation enthalpies by 0.06 eV per atom and volumes by 1.7% on average. Its competing phases and elements may have used any of our builds. Put on one zero, their energies agreed within 0.13 meV per atom in nine of ten, but about one magnetic run in fifty ended in another state."}}, "run_times": {"relaxation_and_ground_state": ["r²SCAN+rVV10 single point (28 atoms, 16 k-points, spin-polarised): 20 s on 16 vCPUs (AMD EPYC).", "r²SCAN+rVV10 single point (28 atoms, 9 k-points): 26 s on 4 vCPUs (Intel Xeon).", "r²SCAN+rVV10 relaxation, 2 runs (28 atoms): 38 s (48 k-points, 2 steps) and 61 s (16 k-points, 9 steps) on 16 vCPUs (Intel Xeon).", "r²SCAN+rVV10 single point with band energies, 5 runs (28 atoms, 15 k-points): from 10 s (bands at 6 k-points) to 33 s (bands at 56 k-points) on 16 vCPUs, summing to 1.7 min.", "r²SCAN+rVV10+SOC single point with band energies (28 atoms, 9 k-points, bands at 14 k-points): 44 s on 16 vCPUs (AMD EPYC).", "Together these used 72 vCPU-minutes."]}}